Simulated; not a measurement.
{"formula": "MgRh2Cu", "space_group": "P4/mmm", "property": "magnetic ground state among collinear orders", "method": {"name": "r²SCAN", "program": "dft", "known_error": "On metals with no moment on V to Ni or in an f shell in our tests, it told rightly whether a magnet has a net moment or is an antiferromagnet in 4 of 7, gave moments to 7 of 18 that have no magnetic order, and made weak magnets' moments several times too large. Its competing phases and elements may have used any of our builds. Put on one zero, their energies agreed within 0.13 meV per atom in nine of ten, but about one magnetic run in fifty ended in another state."}, "notes": ["The moments are spins alone, and a site's is that within a sphere whose radius is about 0.4 of its atom's shortest bond."], "caution": "Some of these results are doubtful; see the notes after them.", "structure": {"cell": {"a": 4.211, "c": 3.062}, "sites": [["Mg", "1a", 0, 0, 0], ["Rh", "2e", 0, 0.5, 0.5], ["Cu", "1c", 0.5, 0.5, 0]], "relaxed_in": "r²SCAN", "starting_structure": "a calculated one from the Alexandria database"}, "values": {"magnetic_order": "ferromagnetic", "kind_of_order_is_decided_in_this_method": true, "net_moment_μB_per_formula_unit": 0.89, "magnetisation_T": 0.19, "site_moments_μB": {"Rh": 0.38, "Cu": 0.18}, "spin_polarisation_at_fermi_level_percent": -13, "list_of_orders": [{"order": "parallel spins (0.1 μB on Cu)", "energy_meV_per_magnetic_atom": 0}, {"order": "no moments", "energy_meV_per_magnetic_atom": 11.4}]}, "ground_state": {"method": "r²SCAN", "program": "dft", "energy_above_hull_meV_per_atom": 80}, "notes_on_the_results": {"notes": ["By their coarse meshes of k-points, the list's energies can be several meV off.", "The polarisation is averaged over about 0.1 eV, and is negative since it favours the minority spin.", "DFT often gives a metal weak moments that the real one lacks, so this one's may not be real.", "This is the lowest state found from eight collinear starts. The list's distances and energies, per Rh, are from rougher runs with fewer k-points, on the structure relaxed from parallel spins. With the two compared states relaxed and with the full k-points, the best other state lies 13.3 meV per Rh higher.", "The ground state leaves out spin–orbit coupling, which is strong on Rh, and can change or remove the moments, and with them the order and any gap."]}}